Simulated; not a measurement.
{"formula": "Mn5Si4O14", "space_group": "P-1", "property": "effective masses", "method": {"name": "r²SCAN+U without spin–orbit coupling or phonons, as the bare bands' conductivity masses, averaged over each edge's carriers at 300 K", "program": "The DFT code and BoltzTraP2 26.3.1"}, "notes": ["A carrier's mass is the harmonic mean over directions.", "The distance to the next band is the least at one k-point, among the states within 0.1 eV of the edge.", "The moments are held in their order, which a real crystal may have lost at 300 K. Another order, even of nearly the same energy, can halve or double a heavy mass.", "Values are capped at 50 mₑ. A heavier mass is only rough, and the interpolation's noise can make it far too light.", "These masses can depend strongly on the U, and with the same U two codes differed by a quarter in one of our tests. Real carriers in such a crystal may hop as small polarons, which are left out.", "The remaining notes are on the crystal's structure and ground state.", "In our tests on oxides of divalent Mn or Ni, the gap in r²SCAN with a U was mostly too narrow, by up to 1.8 eV.", "r²SCAN+U can choose the wrong magnetic order, or give one to a crystal that really has none."], "caution": "Some of these results are doubtful; see the notes after them.", "structure": {"cell": {"a": 7.606, "b": 8.911, "c": 9.451, "alpha": 103.88, "beta": 99.88, "gamma": 104.56}, "sites": [["Mn", "2i", 0.1373, 0.0699, 0.2702], ["Mn", "2i", 0.2139, 0.7293, 0.2358], ["Mn", "2i", 0.2598, 0.3045, 0.6033], ["Mn", "2i", 0.2783, 0.1927, 0.9052], ["Mn", "2i", 0.3678, 0.4321, 0.2204], ["Si", "2i", 0.0737, 0.8095, 0.9267], ["Si", "2i", 0.2025, 0.923, 0.5643], ["Si", "2i", 0.271, 0.5618, 0.9139], ["Si", "2i", 0.404, 0.6789, 0.548], ["O", "2i", 0.0144, 0.1635, 0.4452], ["O", "2i", 0.1313, 0.6524, 0.8461], ["O", "2i", 0.1448, 0.9604, 0.8655], ["O", "2i", 0.1534, 0.2278, 0.1139], ["O", "2i", 0.1528, 0.8534, 0.1095], ["O", "2i", 0.2197, 0.9075, 0.3902], ["O", "2i", 0.2045, 0.3724, 0.8031], ["O", "2i", 0.2406, 0.5614, 0.0822], ["O", "2i", 0.2863, 0.1158, 0.6636], ["O", "2i", 0.3021, 0.6175, 0.3682], ["O", "2i", 0.3388, 0.8278, 0.6322], ["O", "2i", 0.3685, 0.258, 0.4312], ["O", "2i", 0.3647, 0.5305, 0.6216], ["O", "2i", 0.4902, 0.6518, 0.936]], "relaxed_in": "r²SCAN+U (U = 1.7 eV on Mn)", "starting_structure": "a calculated one from the Materials Project"}, "values": {"electron_mass_mₑ": 19, "electron_masses_by_direction_mₑ": {"along b": 6.5, "at 19° from a": "over 50", "at 12° from the normal to the ab plane": "over 50"}, "electron_density_of_states_mass_mₑ": 12, "effective_density_of_conduction_states_at_300_K_per_cm3": 1e+21, "distance_to_the_next_conduction_band_of_its_spin_eV": 0.0, "hole_mass_mₑ": "over 50", "hole_masses_by_direction_mₑ": {"at 4° from b": 36, "at 13° from a": "over 50", "at 8° from the normal to the ab plane": "over 50"}, "hole_density_of_states_mass_mₑ": 17, "effective_density_of_valence_states_at_300_K_per_cm3": 1.8e+21, "distance_to_the_next_valence_band_of_its_spin_eV": 0.01}, "ground_state": {"method": "r²SCAN+U", "program": "dft", "energy_above_hull_meV_per_atom": 60, "magnetic_order": "antiferromagnetic"}, "notes_on_the_results": {"notes": ["Electrons: 6.50 mₑ along b, 710 at 19° from a and 1800 at 12° from the normal to the ab plane, with a harmonic mean of 19.3. Their density-of-states mass, with all bands and valleys, is 11.9 mₑ. At the edge's own wavevector, the next band of its spin lies 0.02 eV higher. Among the states within 0.1 eV of the edge, that vertical distance falls to zero.", "Holes: 36.2 mₑ at 4° from b, 120 at 13° from a and 600 at 8° from the normal to the ab plane, with a harmonic mean of 80. Their density-of-states mass, with all bands and valleys, is 17.1 mₑ. At the edge's own wavevector, the next band of its spin lies 0.02 eV lower. Among the states within 0.1 eV of the edge, that vertical distance falls to about 0.01 eV.", "The gap of these bands, 0.95 eV, is well under HSE06's, 2.24, but HSE06 can overstate the gaps of such compounds, so either may be the nearer.", "The magnetic cell is twice as large as the crystal's primitive cell. That folds the bands, so the next band can be the same one, brought from another wavevector."], "on_the_method": {"known_error": "We have no test on magnets or on bands as narrow as its electrons' and holes', whose masses depend strongly on the functional and the U, and whose real carriers often hop as small polarons."}}, "run_times": {"this_property": ["r²SCAN+U single point with band energies, 6 runs (92 atoms, 48 k-points, spin-polarised): from 4.5 min (bands at 26 k-points) to 16 min (bands at 160 k-points) on 16 vCPUs, summing to 58 min.", "BoltzTraP2, band interpolation and Boltzmann transport (92 atoms, 20 bands, 82 irreducible k-points): 4 s on 4 vCPUs (AMD EPYC).", "Together these used 15 vCPU-hours."]}}